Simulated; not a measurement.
{"formula": "Y2Ag2Te3S", "space_group": "Cm", "property": "second-order optical susceptibility", "method": {"name": "r²SCAN perturbation theory to third order, for the electrons at low frequency with the ions held, on the structure from r²SCAN+rVV10", "program": "The DFT code, with our own scripts for the figures over directions", "known_error": "In our tests on CdTe, ZnGeP₂, GaAs and ZnO, whose gaps in r²SCAN are under 1.5 eV, the largest entries were 1.2, 1.2, 1.35 and 3.2 times those measured with infrared light (ZnO's by Zu et al., arXiv:2304.14532), and a smaller entry was far rougher."}, "notes": ["The response has local fields but no excitons, and keeps r²SCAN's own gap, which is about 0.8 eV on its k-mesh, though a mesh can miss the band edges.", "d is half of χ⁽²⁾, in Voigt's notation with x along a, y along b and z normal to both. Symmetry, and Kleinman's at low frequency, gives the entries that aren't listed, and all change sign in the inverted crystal.", "A powder's d is Kurtz and Perry's root mean square over orientations, which ignores phase matching. The largest d is a size, without its sign.", "The values leave out spin–orbit coupling.", "The remaining notes are on the crystal's structure and ground state.", "r²SCAN+rVV10 puts Cu's and Ag's filled d levels too high, so such a compound's gap is typically 0.6 to 1.1 eV too narrow, and can close."], "values": {"powder_d_pm_per_V": 50.8, "largest_d_with_pump_and_harmonic_polarised_alike_pm_per_V": 75.2, "light_polarised_for_that_d": "at θ = 83° from z and φ = 180° from x", "d_pm_per_V": {"d11": -73.3, "d33": 64.6, "d12": -24.4, "d32": 18.9, "d13": 14.5, "d31": 11.3}, "refractive_indices_for_light_polarised": {"along z": 3.004, "along a": 3.081, "along b": 3.118}, "miller_ratio_pm_per_V": 0.085}, "structure": {"cell": {"a": 9.534, "b": 10.272, "c": 4.444, "beta": 91.06}, "sites": [["Ag", "4b", 0, 0.2463, 0], ["Y", "2a", 0.2503, 0, 0.1701], ["Y", "2a", 0.7044, 0, 0.7439], ["Te", "2a", 0.9336, 0, 0.2515], ["Te", "4b", 0.247, 0.2061, 0.677], ["S", "2a", 0.5349, 0, 0.2274]], "relaxed_in": "r²SCAN+rVV10", "starting_structure": "a calculated one from the Open Quantum Materials Database"}, "ground_state": {"method": "r²SCAN+rVV10", "program": "dft", "energy_above_hull_meV_per_atom": 49, "magnetic_order": "none"}, "notes_on_the_results": {"notes": ["Miller's ratio is the powder's d over the cube of the mean linear susceptibility. The run bounds its own numerical error at 0.08 pm/V in an entry of d."]}, "run_times": {"this_property": ["r²SCAN DFPT Raman tensors and χ⁽²⁾ with their ground state (8 atoms, 80 k-points, 539-point k-mesh for the density and further k-points of its own for the field's response): 24 min on 16 vCPUs (Intel Xeon)."]}}